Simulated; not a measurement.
{"formula": "Y6As5", "space_group": "C2/m", "property": "plasma frequency and Fermi velocity", "method": {"name": "r²SCAN+rVV10", "program": "The DFT code and BoltzTraP2 26.3.1", "known_error": "In our tests on 28 metals, its plasma frequencies missed the measured ones by 13% in the median and were mostly too high, most of all in the magnets Fe and FeSn, at 1.7 and 2.6 times the measured."}, "notes": ["BoltzTraP2 interpolated the bands from 214 irreducible k-points. The sums over the Fermi surface are at 300 K, without spin–orbit coupling. The plasma frequency is Drude's, unscreened. All electrons are taken to have one mean free path λ, which isn't calculated. Correlations that make electrons heavier are left out."], "values": {"plasma_frequency_eV": 2.43, "rms_fermi_velocity_1e5_m_per_s": 4.89, "resistivity_times_mean_free_path_1e-16_ohm_m2": 42.0, "lowest_plasma_frequency_eV": 2.31, "highest_plasma_frequency_eV": 2.57, "resistivity_times_mean_free_path_along_best_axis_1e-16_ohm_m2": 37.3, "resistivity_times_mean_free_path_along_worst_axis_1e-16_ohm_m2": 46.3}, "structure": {"cell": {"a": 7.055, "b": 12.201, "c": 7.058, "beta": 109.44}, "sites": [["Y", "4i", 0.2456, 0, 0.754], ["Y", "8j", 0.2465, 0.1693, 0.2482], ["As", "2a", 0, 0, 0], ["As", "4g", 0, 0.3338, 0], ["As", "4h", 0, 0.1667, 0.5]], "relaxed_in": "r²SCAN+rVV10", "starting_structure": "a calculated one from the Alexandria database"}, "ground_state": {"method": "r²SCAN+rVV10", "program": "dft", "energy_above_hull_meV_per_atom": 24, "magnetic_order": "none"}, "notes_on_the_results": {"notes": ["The plasma frequency is 2.57 eV at 7° from the normal to the bc plane, 2.41 along b and 2.31 at 7° from c, with a root mean square of 2.43. On their own k-mesh, these sums have 0.25 states per eV and atom at the Fermi level.", "The resistivity times λ is 37.3 × 10⁻¹⁶ Ω m² at 16° from the normal to the bc plane, 43.2 along b and 46.3 at 16° from c, with a harmonic mean of 42.0."]}, "run_times": {"this_property": ["r²SCAN+rVV10 single point with band energies, 3 runs (11 atoms, 180 k-points): from 13 s (bands at 84 k-points) to 30 s (bands at 320 k-points) on 16 vCPUs (AMD EPYC), summing to 65 s.", "BoltzTraP2, band interpolation and Boltzmann transport, 2 runs (11 atoms, 4 bands): 2 s (84 irreducible k-points) and 2 s (214 irreducible k-points) on 4 vCPUs (AMD EPYC).", "Together these used 18 vCPU-minutes."]}}